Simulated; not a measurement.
{"formula": "ZnSe", "space_group": "F-43m", "property": "the volume at which its energy is least, and the bulk modulus", "method": {"name": "AFQMC on the volume, starting from the crystal as relaxed in r²SCAN", "program": "Our DFT code; VASP 6.6.1", "by_quantity": ["bulk modulus: AFQMC, under hydrostatic pressure; in a supercell of 8 atoms, carried to the infinite crystal by the RPA", "volume: AFQMC; in a supercell of 8 atoms, carried to the infinite crystal by the RPA"], "in_general": "Auxiliary-field quantum Monte Carlo (AFQMC), without a constraint, in a supercell of up to 168 electrons, carried to the infinite crystal by Hartree–Fock and the random-phase approximation (RPA). It takes three volumes, without vibrations. For twelve simple crystals its volumes lay 0.9% above the measurements in Goldzak et al. (2022) on average, and r²SCAN's 1.2%. Its bulk moduli missed by 2% (at most 8%), and r²SCAN's by 3%. Our DFT code does the random walk, with harder atomic datasets than a ground state's, at their own cutoff. VASP gives Hartree–Fock and the RPA. Our own scripts choose the supercells, extrapolate in the basis and the k-mesh, and add the parts.", "caveats": ["Our DFT code calculated the energy by auxiliary-field quantum Monte Carlo (AFQMC) at 20.58, 22.74 and 25.13 Å³ per atom, in a supercell of 8 atoms at one k-point, with a basis made from PBEsol's orbitals. VASP carried it to the infinite crystal by the random-phase approximation (RPA) on Hartree–Fock orbitals.", "The errors are judged from the walk's noise, and from our tests on other crystals against measurements and in larger supercells."]}, "notes": ["Our DFT code calculated the energy by auxiliary-field quantum Monte Carlo (AFQMC) at 20.58, 22.74 and 25.13 Å³ per atom, in a supercell of 8 atoms at one k-point, with a basis made from PBEsol's orbitals. VASP carried it to the infinite crystal by the random-phase approximation (RPA) on Hartree–Fock orbitals.", "The errors are judged from the walk's noise, and from our tests on other crystals against measurements and in larger supercells. The curve's shape is r²SCAN's: the volume takes only its slope from AFQMC, and the bulk modulus its curvature too."], "structure": {"cell": {"a": 5.666}, "sites": [["Zn", "4a", 0, 0, 0], ["Se", "4c", 0.25, 0.25, 0.25]], "relaxed_in": "r²SCAN", "starting_structure": "a measured one from the Crystallography Open Database"}, "values": {"volume_by_AFQMC_in_Å³_per_atom": 22.77, "correction_by_AFQMC_to_the_volume_in_%": 0.1, "bulk_modulus_by_AFQMC_in_GPa": 73}, "notes_on_the_results": {"notes": ["Volume by AFQMC: 22.77 ± 0.25 Å³ per atom, with the atoms at rest, which is 0.1% larger than r²SCAN's 22.74. That makes a = 5.669 ± 0.020 Å. The difference is no more than the error, so it doesn't settle which volume is the larger.", "Bulk modulus by AFQMC: 73 ± 6 GPa, at that volume. On the same path r²SCAN gives 65 GPa, at its own volume.", "From the smallest volume to the largest, AFQMC's energy changes by −10 meV per atom, and r²SCAN's by −6. Of AFQMC's, Hartree–Fock gives −212, the RPA's correlation 196 and the walk 5.", "Found in the same way, and set against r²SCAN's, the volume with Hartree–Fock alone is far over 5% larger, and with the RPA on Hartree–Fock orbitals it is about the same."], "on_the_method": {"uncertainty_of_the_calculation": {"bulk modulus": "6.0 GPa", "volume": "0.25 Å³ per atom"}}}, "run_times": {"this_calculation": ["Our DFT code, PBEsol ground state (2 atoms, 80 k-points): 1 s on 4 vCPUs (Intel Xeon).", "Our DFT code, r²SCAN relaxation in a fixed cell, 3 runs (2 atoms, 9×9×9 k-mesh, 1 step): 2 to 3 s each on 4 vCPUs (Intel Xeon 6975P-C), summing to 8 s.", "Our DFT code, free-projection AFQMC energy with its PBEsol orbitals, 3 runs (8 atoms, 1 k-point, 72 correlated electrons, 234 orbitals): from 8.4 min (statistical error of 1.2 meV per atom) to 22 min (statistical error of 1.5 meV per atom) on 32 vCPUs (Intel Xeon), summing to 41 min."]}}